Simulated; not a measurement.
{"formula": "Cs2NaGdF6", "space_group": "Fm-3m", "property": "magnetic ground state among collinear orders", "method": {"name": "r²SCAN", "program": "dft", "known_error": "On compounds whose moments are Gd's in our tests, it told rightly whether a magnet has a net moment or is an antiferromagnet in 74 of 88, and gave a net moment to 14 of the 68 antiferromagnets. Its competing phases and elements may have used any of our builds. Put on one zero, their energies agreed within 0.13 meV per atom in nine of ten, but about one magnetic run in fifty ended in another state."}, "notes": ["The moments are spins alone, and a site's is that within a sphere whose radius is about 0.4 of its atom's shortest bond.", "The gap of a halide in r²SCAN is typically 25 to 35% too narrow, by our tests."], "caution": "Some of these results are doubtful; see the notes after them.", "values": {"magnetic_order": "ferromagnetic", "kind_of_order_is_decided_in_this_method": false, "net_moment_μB_per_formula_unit": 7.0, "magnetisation_T": 0.43, "site_moments_μB": {"Gd": 6.83}}, "structure": {"cell": {"a": 9.088}, "sites": [["Cs", "8c", 0.25, 0.25, 0.25], ["Na", "4a", 0, 0, 0], ["Gd", "4b", 0.5, 0.5, 0.5], ["F", "24e", 0.2559, 0, 0]], "relaxed_in": "r²SCAN", "starting_structure": "a calculated one from the Open Quantum Materials Database"}, "ground_state": {"method": "r²SCAN", "program": "dft", "energy_above_hull_meV_per_atom": 0}, "notes_on_the_results": {"notes": ["The lowest orders that were compared lie within 1 meV per magnetic atom of each other, so in this method the crystal would order only below about 10 K, if at all, unless other pairs of spins couple more strongly.", "The magnetic order is undecided, since the lowest states are too close to rank with confidence. One of them has opposed spins and no net moment, and the values are for another.", "This is the lowest state found from three collinear starts. With the full k-points, and relaxed only where that promised a gain, the best other state, in which the share of Gd–Gd pairs that are opposed is 2/3 at 6.43 Å, lies within 0.1 meV per Gd of it."]}}